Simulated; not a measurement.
{"formula": "Co4AuSe8", "space_group": "F-43m", "property": "relaxed structure and formation energy", "method": {"name": "r²SCAN", "program": "dft", "known_error": "On compounds other than oxides and halides in our tests, it missed measured formation enthalpies by 0.06 eV per atom and volumes by 1.6% on average. Its competing phases and elements may have used any of our builds. Put on one zero, their energies agreed within 0.13 meV per atom in nine of ten, but about one magnetic run in fifty ended in another state."}, "notes": ["A learned potential took the relaxation's first steps, and DFT finished it. No distortion of lower symmetry was looked for, except any that an order of spins or orbitals brings, so the crystal may be unstable against one.", "The values with spin–orbit coupling rest on a further run, with no atom moved. All the others leave it out.", "The hull is built from a list of measured and predicted phases of these elements, in the same method. Most of those were relaxed by a learned potential and then loosely by DFT, which in a few left the potential's cell as it was.", "In our tests the cohesive energies of 22 transition metals missed by 0.4 eV per atom on average, and a compound carries its elements' errors in proportion.", "The states at the Fermi level are averaged over about 0.1 eV.", "A label such as Se1 counts that element's sites, in the structure's order.", "The formation energy is relative to ferromagnetic fcc Co (lower in r²SCAN than its usual form), fcc Au and trigonal Se.", "Our list of phases has no other structure of this formula, so none was compared."], "structure": {"cell": {"a": 10.058}, "sites": [["Co", "16e", 0.3782, 0.3782, 0.3782], ["Au", "4a", 0, 0, 0], ["Se", "16e", 0.1418, 0.1418, 0.1418], ["Se", "16e", 0.612, 0.612, 0.612]], "relaxed_in": "r²SCAN", "before_relaxation": {"source": "a calculated one from the Alexandria database", "space_group": "F-43m", "cell": {"a": 10.15}, "sites": [["Co", "16e", 0.3784, 0.3784, 0.3784], ["Au", "4a", 0, 0, 0], ["Se", "16e", 0.1427, 0.1427, 0.1427], ["Se", "16e", 0.6109, 0.6109, 0.6109]]}}, "values": {"formation_energy_eV_per_atom": -0.265, "energy_above_hull_meV_per_atom": 47, "cohesive_energy_eV_per_atom": 3.54, "band_gap_eV": 0.0, "states_at_fermi_level_per_eV_per_atom": 0.64, "unenhanced_sommerfeld_coefficient_mJ_per_K2_per_mol_of_atoms": 1.51, "density_g_per_cm3": 6.95, "volume_Å3_per_atom": 19.57, "magnetic_order": "none", "formation_energy_with_spin_orbit_eV_per_atom": -0.268, "band_gap_with_spin_orbit_eV": 0.0, "states_at_fermi_level_with_spin_orbit_per_eV_per_atom": 0.57, "dimensions_of_bonding": 3, "is_polar": false, "nearest_neighbours_Å": {"Co–Se": 2.36, "Au–Se": 2.47}, "neighbours": {"Co": "6 Se (3 at 2.36 and 3 at 2.40 Å) [CoSe₆ octahedron, angles 80 to 97°]", "Au": "4 Se at 2.47 Å [AuSe₄ tetrahedron]", "Se1": "3 Co at 2.40 Å and 1 Au at 2.47 Å", "Se2": "3 Co at 2.36 Å"}, "shortest_distances_of_other_pairs_Å": {"Co–Co": 3.46}, "lowest_mixture_of_other_formulas": [{"formula": "CoSe2", "space_group": "Pnnm", "share_of_atoms": 0.692, "formation_energy_eV_per_atom": -0.335, "structure_is_from": "the Materials Project"}, {"formula": "CoAuSe2", "space_group": "P2_1/m", "share_of_atoms": 0.308, "formation_energy_eV_per_atom": -0.261, "structure_is_from": "Alexandria"}], "energy_above_that_mixture_meV_per_atom": 47}, "notes_on_the_results": {"notes": ["Through its 6 Se, Co shares edges with 6 Co, and corners with 3 Au. Through its 4 Se, Au shares corners with 12 Co.", "No lower state came from starting with parallel or opposed spins."]}, "run_times": {"relaxation_and_ground_state": ["The learned potential PET-OMat, first guess at the structure, which DFT may not use (13 atoms): 8 s on 4 vCPUs (Intel Xeon).", "r²SCAN single point, 7 runs (13 atoms): from 14 s (6×6×6 k-mesh, light settings) to 37 s (6×6×6 k-mesh, spin-polarised, light settings) on 4 vCPUs (AMD EPYC), summing to 2.5 min.", "r²SCAN single point, 8 runs (spin-polarised, light settings): from 22 s (13 atoms, 6×6×6 k-mesh) to 67 s (26 atoms, 108 k-points) on 16 vCPUs (AMD EPYC), summing to 6.0 min.", "r²SCAN relaxation (13 atoms, 6×6×6 k-mesh, 5 steps): 13 s on 16 vCPUs (AMD EPYC).", "r²SCAN single point with band energies (13 atoms, 6×6×6 k-mesh, bands at 47 k-points): 36 s on 4 vCPUs (AMD EPYC).", "r²SCAN single point with density of states (13 atoms, 4×4×4 k-mesh, 8×8×8 k-mesh for the density of states): 19 s on 4 vCPUs (AMD EPYC).", "r²SCAN+SOC single point with density of states (13 atoms, 4×4×4 k-mesh, 8×8×8 k-mesh for the density of states): 23 s on 16 vCPUs (AMD EPYC).", "Together these used 2.0 vCPU-hours."]}}